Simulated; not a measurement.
{"formula": "Ca2CuSb2", "space_group": "Cmc2_1", "property": "band gap", "method": {"name": "HSE06, without phonons or spin–orbit coupling", "program": "dft", "known_error": "In our tests HSE06 closed several narrow gaps, of up to 0.3 eV, and an optical one of 0.75 eV. A zero can also be false where the real crystal has a lower symmetry."}, "values": {"band_gap_eV": 0.0, "band_gap_with_spin_orbit_eV": null}, "structure": {"cell": {"a": 4.518, "b": 16.514, "c": 7.139}, "sites": [["Ca", "4a", 0, 0.016, 0], ["Ca", "4a", 0, 0.2088, 0.2839], ["Cu", "4a", 0, 0.4129, 0.1554], ["Sb", "4a", 0, 0.1618, 0.7316], ["Sb", "4a", 0, 0.4308, 0.7793]], "relaxed_in": "r²SCAN+rVV10", "starting_structure": "a calculated one from the Open Quantum Materials Database"}, "ground_state": {"method": "r²SCAN+rVV10", "program": "dft", "energy_above_hull_meV_per_atom": 96, "band_gap_eV": 0.0, "band_gap_with_spin_orbit_eV": 0.0, "magnetic_order": "none"}, "notes_on_the_results": {"notes": ["HSE06 with spin–orbit coupling wasn't run, since so plain a metal would have no gap with it either."]}, "run_times": {"this_property": ["HSE06 single point with band energies (10 atoms, 72 k-points, bands at 7 k-points): 92 s on 16 vCPUs (Intel Xeon)."]}}